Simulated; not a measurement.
{"formula": "Pt6CuGa", "space_group": "P4/mmm", "property": "electric field gradients and quadrupole couplings", "method": {"name": "r²SCAN", "program": "dft", "known_error": "These runs use's own PAW data, which differ from the ground state's."}, "notes": ["The gradients are for atoms at rest. Vzz is the tensor's principal value of largest size. A coupling is the size of eQVzz/h, for the isotope's tabulated quadrupole moment Q (Stone, IAEA, INDC(NDS)-0833, 2021). A site's number counts its element's sites in the structure's order.", "Spin–orbit coupling is left out, which can move the gradients at and beside Pt. In our tests it moved some heavy elements' by next to nothing, and Bi's in Bi₂Se₃ by over half."], "caution": "Some of these results are doubtful; see the notes after them.", "values": {"sites": {"Pt1": {"Vzz_1e21_V_per_m2": -5.58, "asymmetry": 0.0, "Vzz_axis": "along c"}, "Pt2": {"Vzz_1e21_V_per_m2": -12.4, "asymmetry": 0.0, "Vzz_axis": "along c"}, "Pt3": {"Vzz_1e21_V_per_m2": -9.65, "asymmetry": 0.0, "Vzz_axis": "at right angles to c"}, "Cu": {"Vzz_1e21_V_per_m2": -0.27, "asymmetry": 0.0, "isotope": "63Cu", "quadrupole_coupling_size_MHz": 1.43, "highest_NQR_line_MHz": 0.714}, "Ga": {"Vzz_1e21_V_per_m2": -0.5, "asymmetry": 0.0, "isotope": "69Ga", "quadrupole_coupling_size_MHz": 2.06, "highest_NQR_line_MHz": 1.03}}}, "structure": {"cell": {"a": 3.893, "c": 7.752}, "sites": [["Pt", "1a", 0, 0, 0], ["Pt", "1b", 0, 0, 0.5], ["Pt", "4i", 0, 0.5, 0.2489], ["Cu", "1c", 0.5, 0.5, 0], ["Ga", "1d", 0.5, 0.5, 0.5]], "relaxed_in": "r²SCAN", "starting_structure": "a calculated one from the Alexandria database"}, "ground_state": {"method": "r²SCAN", "program": "dft", "energy_above_hull_meV_per_atom": 40, "magnetic_order": "none"}, "notes_on_the_results": {"notes": ["By Löwdin's projections in the DFT code, Pt1's d orbitals hold 8.98 electrons, and dxy + dx²−y² − (dxz + dyz)/2 − dz² is +0.10, with z along the axis of Vzz; Pt2's d orbitals hold 8.97 electrons, and dxy + dx²−y² − (dxz + dyz)/2 − dz² is +0.04, with z along the axis of Vzz; Pt3's d orbitals hold 8.98 electrons, and dxy + dx²−y² − (dxz + dyz)/2 − dz² is +0.07, with z along the axis of Vzz. These counts move charge from anions to cations, so they compare only between sites with like neighbours, and to about 0.03 electron. A positive imbalance makes Vzz more positive, but uneven p orbitals, which aren't counted, often outweigh it.", "The gradient at Pt1, Pt2 and Pt3 is what is left of large parts that cancel.", "At Cu and Ga, a coarser mesh of k-points may change the gradient by up to a quarter, or by 0.04 × 10²¹ V/m² where it is small.", "We haven't compared a gradient at Pt1, Pt2 and Pt3 with measurement, so the known error doesn't cover it."]}, "run_times": {"this_property": ["r²SCAN single point with electric field gradients (8 atoms, 3,388 k-points): 1.9 min on 4 vCPUs (Intel Xeon).", "r²SCAN single point with electric field gradients on a coarser k-mesh as a check (8 atoms, 1,536 k-points): 26 s on 4 vCPUs (Intel Xeon).", "r²SCAN single point (8 atoms, 810 k-points): 29 s on 4 vCPUs (AMD EPYC).", "Together these used 11 vCPU-minutes."]}}